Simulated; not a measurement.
{"formula": "Ta3Mn4Ga", "space_group": "P4/mmm", "property": "magnetic moments under pressure", "method": {"name": "r²SCAN, from cells of slightly less and more volume with the shape and atoms relaxed, at 0 K", "program": "dft", "known_error": "In our tests of r²SCAN on three strongly magnetic metals, the net moment's fall with pressure was within 12% of the measured one in two of them, but three times too small in YFe₂, and in 29 crystals whose d ln m/d ln V was 1 or more, another meta-GGA found no magnetic order in half, and typically differed by a factor of two in the rest."}, "notes": ["The values leave out spin–orbit coupling.", "The remaining notes are on the crystal's structure and ground state.", "r²SCAN can give a metal moments that are too large, or that the real one lacks, and can choose the wrong order.", "r²SCAN's large moments on Mn made several metals' volumes over 5% too large in our tests."], "caution": "The crystal's structure or ground state is in some doubt; see the notes after the results.", "values": {"log_moment_slope_with_log_volume": 1.03, "hydrostatic_bulk_modulus_GPa": 171}, "structure": {"cell": {"a": 3.061, "c": 12.425}, "sites": [["Ta", "1a", 0, 0, 0], ["Ta", "2g", 0, 0, 0.2437], ["Mn", "2h", 0.5, 0.5, 0.1231], ["Mn", "2h", 0.5, 0.5, 0.3784], ["Ga", "1b", 0, 0, 0.5]], "relaxed_in": "r²SCAN", "starting_structure": "a calculated one from the Alexandria database"}, "ground_state": {"method": "r²SCAN", "program": "dft", "energy_above_hull_meV_per_atom": 64, "magnetic_order": "ferromagnetic", "kind_of_order_is_decided_in_this_method": false}, "notes_on_the_results": {"notes": ["With 2% less and more volume (steps of 0.02 in ln V), and the shape and atoms relaxed, in the same magnetic order, the pressure changes by +3.58 and −3.24 GPa, which is a bulk modulus of 171 GPa. Each 1% of volume changes a by 0.26% and c by 0.48%.", "The integral of the spin density's size, which is 1.03 μB per atom, changes by −2.05% when squeezed and by +2.08% when stretched, so d ln m/d ln V is 1.03. The net moment changes by −0.090 and +0.087 μB per formula unit.", "The remaining notes are on the crystal's structure and ground state.", "The magnetic order is undecided, since the lowest states are too close to rank with confidence."]}, "run_times": {"this_property": ["r²SCAN relaxation in a fixed cell, 7 runs (8 atoms, 768 k-points, spin-polarised): from 19 s (1 step) to 56 s (4 steps) on 16 vCPUs (Intel Xeon), summing to 3.8 min."]}}